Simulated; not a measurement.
{"formula": "KAsF6", "space_group": "R-3m", "property": "point defect", "of": {"defect": "Ge on As's site"}, "method": {"name": "r²SCAN supercell at one k-point, searched from several starting structures in PBEsol, corrected for its size, and set against HSE06's band edges", "program": "VASP 6.6.1, with our DFT code for the band edges and the permittivity, and pydefect 0.10.1 for the correction", "known_error": "Twenty-four acceptors' levels were 0.26 eV from measured ones on average, and mostly too deep, and localised holes were up to 0.8 eV too deep; formation energies were 0.5 eV off for Schottky and Frenkel pairs, nearly all in halides, and a like calculation of neutral oxygen vacancies was 0.8 eV off."}, "notes": ["Charges from +1 to −1 were calculated, in a supercell of 64 atoms whose images lie 9.8 Å apart. There, at one mean-value k-point, away from Γ, VASP relaxed ten defect structures with PBEsol, and then, with r²SCAN, the best at each charge that the defect held. A relaxation stops, often at its first step in the second functional, once it is predicted to gain under 4 meV more in the first or 8 meV in the second, and that gain is counted. One that runs out of steps may have up to 50 meV left. The size correction (after Kumagai and Oba) uses a static permittivity of 4.6 to 5.3 by axis.", "No charge more negative than −1 was calculated, so any level at which this Ge takes electrons into its own s shell is missing. Only the nearest neighbours are listed, so longer bonds may be left out. HSE06 often makes so wide a gap too narrow, by a few tenths of an eV or, in the widest, by over 2 eV, so levels may lie further from one edge or both than is given, and one just inside the true gap may be missed. The edges' error also passes into the formation energies of charged states, and of those with a shallow or localised carrier.", "The remaining notes are on the crystal's structure and ground state.", "A measured crystal that otherwise matches it is reported with a distortion to a lower symmetry, which the calculated one lacks.", "The gap of a halide in r²SCAN is typically 25 to 35% too narrow, by our tests."], "caution": "Some of these results are doubtful; see the notes after them.", "values": {"host_band_gap_eV": 7.96, "stable_charges": [0, -1], "further_charges_may_be_stable": true, "transition_levels": [{"charges": "0/-1", "above_valence_band_eV": 3.71, "below_conduction_band_eV": 4.25, "kind": "hole localised at the defect"}], "formation_energy_with_fermi_level_at_valence_band_top_eV": {"0": 0.25, "-1": 3.96}, "formation_energy_with_fermi_level_in_mid_gap_eV": -0.02, "growth_for_these_energies": {"favours_the_defect": "most", "chemical_potentials_from_elements_at_0_K_eV": {"Ge": -8.28, "As": -8.28}, "in_equilibrium_with": ["F₂ gas at 1000 K and 1 bar", "solid KGeF₅ (structure by analogy)"]}, "unpaired_electrons": {"0": 1, "-1": 0}, "capture_of_a_carrier": {"charge_before": 0, "captures": "electron", "zero_phonon_line_eV": 4.25, "relaxation_energy_eV": 2.73, "mean_phonon_energy_meV": 54, "huang_rhys_factor": 50.6, "classical_barrier_to_nonradiative_capture_eV": 0.21, "emission_peak_if_radiative_eV": 1.52, "emission_width_at_300_K_eV": 1.02}}, "structure": {"cell": {"a": 7.376, "c": 7.153}, "sites": [["K", "3a", 0, 0, 0], ["As", "3b", 0, 0, 0.5], ["F", "18h", 0.1104, 0.8896, 0.6424]], "relaxed_in": "r²SCAN", "starting_structure": "a calculated one from the Materials Project"}, "ground_state": {"method": "r²SCAN", "program": "our DFT code", "energy_above_hull_meV_per_atom": 0, "magnetic_order": "none"}, "notes_on_the_results": {"notes": ["Aligned by the mean electrostatic potential, HSE06's valence-band top lies 1.17 eV below r²SCAN's, and its conduction-band bottom 0.51 eV above r²SCAN's, whose gap is 6.28 eV with the supercell's settings. Unless it is said below, a deep level stays put while those edges move, so its depth changes by that edge's shift.", "At the level (0/−1) the hole is localised on a pair of F that were 2.59 Å apart. Its energy is taken from the orbital that it empties, in the distorted cell with that orbital filled, since r²SCAN would spread it out, and moves with the valence-band top from r²SCAN to HSE06. It isn't known whether the defect can turn positive, since no starting structure put a second hole into the first one's distortion.", "At a charge of −1, it has 6 F at 1.81 Å, where As had 6 F at 1.74 Å. At a charge of 0 the defect has the localised hole. It is shared by two F, which close from 2.59 to 1.98 Å and hold 52% and 47% of its orbital.", "At a charge of 0 the defect can capture an electron from the conduction-band bottom, which frees 4.25 eV. The atoms then move, by 4.5 amu^½ Å in mass-weighted distance, and give 2.73 eV to phonons, so the emission peaks at 1.52 eV. Of that relaxation, 0.68 eV is the correction for the cell's size, mostly for the ions' polarisation beyond it. The motion and its forces are only those within the cell. By the forces that set off that motion, the phonons' mean energy is 54 meV, and so the Huang–Rhys factor is 51. That makes the band 0.90 eV wide at half its height in the cold, and 1.02 eV at 300 K. The two states' parabolas cross 0.21 eV up, which is the classical barrier to capture without light. Any error in HSE06's gap passes into these energies. Stiff modes rule the phonons' mean energy, so the Huang–Rhys factor is a lower bound. The electron is taken from its band's edge, though by this method it first traps itself in this crystal, by 1.80 eV, which would lower the zero-phonon line by as much. In our tests in GaN, this method's emission peaks were 0.15 to 0.9 eV too low.", "By this method a hole also traps itself in the perfect crystal, by 1.40 eV, so no more than the rest of its depth binds it to the defect.", "With the Fermi level at the valence-band top, the formation energy is 1.50 eV at a charge of +1. By these runs that charge is never stable, and in a larger cell the defect may not keep it.", "F₂ is taken as no richer than at 1000 K and 1 bar, and all else is at 0 K. With the Fermi level less than 4.00 eV below the conduction-band bottom its energy is below zero, so it would form until it had pushed the Fermi level back.", "Another form of this crystal is 2 meV per atom lower, so this one may be unstable to a distortion that this supercell can't hold."]}, "run_times": {"this_property": ["Our DFT code, r²SCAN single point (8 atoms, 100 k-points): 7 s on 4 vCPUs (AMD EPYC).", "Our DFT code, HSE06 single point (8 atoms, 54 k-points): 8 s on 16 vCPUs (AMD EPYC).", "Our DFT code, r²SCAN single point with band energies (8 atoms, 160 k-points, bands at 4 k-points): 10 s on 4 vCPUs (AMD EPYC).", "Our DFT code, r²SCAN DFPT Γ-point phonons, permittivity and Born charges with their ground state (8 atoms, 100 k-points, further k-points of its own for the field's response): 16 s on 16 vCPUs (AMD EPYC).", "pydefect, finite-size charge corrections, 16 runs: 2 to 3 s each on 4 vCPUs (AMD EPYC), summing to 40 s.", "Its runs, timed or not, include those on the perfect crystal, and any on an element, but not those behind its hull of competing phases."]}}